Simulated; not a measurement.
{"formula": "HgCdTe2", "space_group": "Pmn2_1", "property": "Seebeck coefficient against doping and temperature", "of": {"carriers": "electrons"}, "method": {"name": "Boltzmann equation at a constant relaxation time, on HSE06's bands with spin–orbit coupling, as our own script fitted them to its levels and r²SCAN's", "program": "The DFT code and BoltzTraP2 26.3.1", "known_error": "In our tests on five undoped semimetals at 300 K, it had the wrong sign in two, and missed the measured coefficients by 8 to 79 μV/K, while it gave another, Fe₂VAl, a false gap of about 1 eV. In later tests with the DFT code on ScAs and WSi₂, whose bands overlap by over 1 eV, it had the right signs, and missed their small coefficients by up to 7 μV/K. In our tests on 16 doped crystals with gaps under 1 eV in r²SCAN, it missed 66 measured coefficients by 20 μV/K in the median, and nine in ten by under 70."}, "notes": ["BoltzTraP2 interpolated the bands from 108 k-points that symmetry leaves distinct, and misses further points near the edges by about 4 meV.", "Each mass is that of one parabolic band with as many electrons and the same conductivity or Seebeck coefficient. Those are of the electrons alone, and count the undoped crystal's own among them.", "The values without an axis are for grains of all orientations side by side.", "While one sign of carrier conducts, the coefficient depends on how the relaxation time changes with energy, and not on its length. The second set of values has scattering in proportion to the density of states, which in doped crystals missed measurements by more, nearly always falling short, and sometimes had the wrong sign.", "The highest power factor is sought among the dopings of 10¹⁷ to 10²¹ per cm³ that give the coefficient the carriers' own sign, and leave the Fermi level within 0.5 eV of the gap.", "Doping only moves the Fermi level in the static crystal's bands, which is crude at 10²¹ per cm³. Phonon drag and polarons are left out, and whether the crystal can be so doped or so heated isn't calculated.", "The remaining notes are on the crystal's structure and ground state.", "The ground state's two gaps alone don't show whether spin–orbit coupling has inverted the bands.", "With spin–orbit coupling a gap in r²SCAN+rVV10 is usually too narrow, unless the bands are inverted, so it needn't be nearer the real one than the gap without."], "caution": "Some of these results are doubtful; see the notes after them.", "structure": {"cell": {"a": 4.604, "b": 7.965, "c": 7.568}, "sites": [["Hg", "2a", 0, 0.0829, 0], ["Cd", "2a", 0, 0.4177, 0.4997], ["Te", "2a", 0, 0.0841, 0.3739], ["Te", "2a", 0, 0.4173, 0.8729]], "relaxed_in": "r²SCAN+rVV10", "starting_structure": "a calculated one from the Alexandria database"}, "values": {"net_doping_per_cm3": [1e+18, 1e+19, 1e+20, 1e+21], "seebeck_coefficient_microvolt_per_K": {"300 K": [-130, -42, null, null], "600 K": [-215, -84, null, null], "900 K": [-235, -122, null, null]}, "seebeck_coefficient_with_scattering_by_density_of_states_microvolt_per_K": {"300 K": [-78, -8, null, null], "600 K": [-147, -25, null, null], "900 K": [-180, -48, null, null]}, "seebeck_coefficient_by_axis_microvolt_per_K": {"a": {"300 K": [-129, -42, null, null], "600 K": [-214, -83, null, null], "900 K": [-233, -122, null, null]}, "b": {"300 K": [-130, -42, null, null], "600 K": [-215, -83, null, null], "900 K": [-234, -122, null, null]}, "c": {"300 K": [-130, -43, null, null], "600 K": [-216, -85, null, null], "900 K": [-238, -123, null, null]}}, "conductivity_over_relaxation_time_1e18_per_ohm_m_s": {"300 K": [0.47, 3.1, null, null], "600 K": [0.41, 3.0, null, null], "900 K": [0.45, 2.8, null, null]}, "conductivity_over_relaxation_time_by_axis_1e18_per_ohm_m_s": {"a": {"300 K": [0.49, 3.2, null, null], "600 K": [0.42, 3.0, null, null], "900 K": [0.46, 2.8, null, null]}, "b": {"300 K": [0.44, 2.9, null, null], "600 K": [0.38, 2.8, null, null], "900 K": [0.42, 2.6, null, null]}, "c": {"300 K": [0.49, 3.3, null, null], "600 K": [0.42, 3.1, null, null], "900 K": [0.47, 2.9, null, null]}}, "undoped_seebeck_coefficient_microvolt_per_K": {"300 K": -620, "600 K": -320, "900 K": -215}, "undoped_seebeck_coefficient_with_scattering_by_density_of_states_microvolt_per_K": {"300 K": -758, "600 K": -366, "900 K": -238}, "undoped_seebeck_coefficient_by_axis_microvolt_per_K": {"a": {"300 K": -564, "600 K": -308, "900 K": -209}, "b": {"300 K": -605, "600 K": -314, "900 K": -212}, "c": {"300 K": -697, "600 K": -339, "900 K": -224}}, "undoped_conductivity_over_relaxation_time_1e18_per_ohm_m_s": {"300 K": 0.00013, "600 K": 0.031, "900 K": 0.24}, "undoped_conductivity_over_relaxation_time_by_axis_1e18_per_ohm_m_s": {"a": {"300 K": 0.00014, "600 K": 0.033, "900 K": 0.25}, "b": {"300 K": 0.00012, "600 K": 0.029, "900 K": 0.22}, "c": {"300 K": 0.00013, "600 K": 0.032, "900 K": 0.24}}, "undoped_carriers_of_each_sign_per_cm3": {"300 K": 220000000000000.0, "600 K": 6.5e+16, "900 K": 5.9e+17}, "fermi_level_above_the_conduction_band_bottom_eV": {"300 K": [0.06, 0.25, null, null], "600 K": [0.02, 0.24, null, null], "900 K": [-0.02, 0.21, null, null]}, "conductivity_mass_in_electron_masses": {"300 K": [0.06, 0.09, null, null], "600 K": [0.069, 0.095, null, null], "900 K": [0.081, 0.1, null, null]}, "seebeck_mass_in_electron_masses": {"300 K": [0.05, 0.066, null, null], "600 K": [0.055, 0.068, null, null], "900 K": [0.061, 0.072, null, null]}, "highest_power_factor_over_relaxation_time_1e10_W_per_m_K2_s": {"300 K": 0.8, "600 K": 2.2, "900 K": 4.2}, "doping_at_that_power_factor_per_cm3": {"300 K": 9e+17, "600 K": 4e+18, "900 K": 1e+19}, "seebeck_coefficient_at_that_power_factor_microvolt_per_K": {"300 K": -139, "600 K": -130, "900 K": -122}, "gap_of_these_bands_eV": 0.45}, "ground_state": {"method": "r²SCAN+rVV10", "program": "dft", "energy_above_hull_meV_per_atom": 9, "magnetic_order": "none"}, "notes_on_the_results": {"notes": ["The bands are r²SCAN's, corrected by a fit to HSE06's own levels at 39 k-points. Near the edges the fit misses a point that is left out of it by about 3 meV, on average.", "The bands have a gap of 0.45 eV, against a gap of 0.11 eV in r²SCAN with spin–orbit coupling. HSE06 was made self-consistent on a thin k-mesh, which can widen a narrow gap by about 0.05 eV.", "Within 0.3 eV of their bottom, the conduction bands have minima at Γ (one valley).", "The undoped crystal's own electrons and holes change the coefficient by 10 μV/K or more up to 10¹⁸ per cm³ at 900 K, and the second set's often at heavier doping and lower temperature too. Those values hang on the gap, and on giving electrons and holes the same relaxation time.", "The undoped values hang on the gap, and the coefficient above all on the assumption that electrons and holes have the same relaxation time. At 300 and 600 K they hold only for a perfect crystal, since a real one's defects can outnumber so few carriers.", "A null Seebeck coefficient at one doping is where the Fermi level would lie over 0.5 eV beyond the gap, which wasn't calculated.", "The remaining notes are on the crystal's structure and ground state.", "In r²SCAN+rVV10, a gap as narrow as this crystal's is often half the real one, or less."]}, "run_times": {"this_property": ["r²SCAN single point, 2 runs (8 atoms): 10 s (45 k-points) and 20 s (144 k-points) on 4 vCPUs.", "r²SCAN single point with band energies (8 atoms, 90 k-points, bands at 111 k-points): 14 s on 16 vCPUs (AMD EPYC).", "r²SCAN single point with band energies, 2 runs (8 atoms, 90 k-points, bands at 4 k-points): 15 to 18 s each on 4 vCPUs (AMD EPYC).", "r²SCAN+SOC single point with band energies, 7 runs (8 atoms, 72 k-points): from 19 s (bands at 5 k-points) to 43 s (bands at 52 k-points) on 16 vCPUs (AMD EPYC), summing to 3.0 min.", "Gaussian-process model of a hybrid's correction to the bands, 3 runs: 2 s each on 4 vCPUs (AMD EPYC), summing to 6 s.", "HSE06+SOC single point with band energies, 2 runs (8 atoms, 16 k-points, light settings): 6.7 min (bands at 12 k-points) and 8.9 min (bands at 18 k-points) on 16 vCPUs (AMD EPYC).", "BoltzTraP2, band interpolation and Boltzmann transport (8 atoms, 14 bands, 108 irreducible k-points): 7 s on 4 vCPUs (AMD EPYC).", "BoltzTraP2, band interpolation and search for valleys (8 atoms, 14 bands, 108 irreducible k-points): 7 s on 4 vCPUs (AMD EPYC).", "Together these used 5.1 vCPU-hours."]}}